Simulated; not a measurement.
{"material": "amorphous Al₂O₃ on Ge", "family": "amorphous oxides melted in DFT on cubic channels", "design": {"channel": "Ge", "host": "Al", "guest": null, "share": 0.1, "nitrogen": 0}, "what": "one periodic stack of amorphous Al₂O₃ and Ge(001), with two interfaces", "formula": "Al60Ge88O106", "method": "A stack is periodic, with two abrupt interfaces on Ge(001), and has no native oxide, interlayer, hydrogen or fixed charge. The insulator has just enough extra anions to take the electrons of the faces' cut bonds. The insulator was first melted and quenched between the faces by the learned potential PET-MAD. It was melted again by Langevin dynamics in r²SCAN (420 eV, Γ point, steps of 3 fs, every mass set to 25 u), for 3.6 ps at 4500 K, and cooled over 8.1 ps. The channel was held as the potential had left it, and its outer three planes were freed below 1100 K. Then r²SCAN relaxed it for up to about eight steps at one k-point, with the channel's inner planes held, and lined up the two sides by the potentials at their atoms. The insulator's edges are medians over 6 cells of the glass alone, which PET-MAD quenched and r²SCAN relaxed. They are from PBE0 with 1/ε∞ of exact exchange, in one snapshot of PET-MAD's zero-point and 300 K vibrations. The channel's edges are HSE06's at r²SCAN's lattice, with the valence edge raised as spin–orbit coupling raises r²SCAN's. The code is our DFT code, but for the channel's lattice and spin–orbit shift and the glass's ε∞, which are VASP's.", "check_against_measurements": {"summary": "This method failed its check, on eight pairs whose measured values were already known, all by internal photoemission in one group. The insulator's conduction edge over the channel's valence edge was 0.46 eV off about its mean miss (root mean square), where 0.35 was asked. The same stacks gave about 0.6 without the DFT melt, and one value for every pair would give 0.22. The edge lay 0.4 eV too low on silicon, on average, with ZrO₂'s 0.9 eV too low, and 0.4 eV too high on Ge and GaAs. Barriers for holes weren't scored. The channel's gap, which the barrier for electrons subtracts, is unchecked, as are the density, the permittivity and the bonds.", "properties": {}}, "caveats": ["The channel's faces keep much of the shape that the potential gave them. In trials, about three quarters of silicon's bonds to the insulator outlasted the DFT melt, and a third of Ge's and GaAs's. A silica-rich glass may melt only in part, as half or more of a silica layer's bonds outlasted it too.", "A stack has a gap if r²SCAN gives it over 0.3 eV at its one k-point. The others are averaged in, and the mean is unsound if they are the majority.", "By our own rule, a cell is partly crystallised if its cations' strongest Bragg peak is over half a perfect crystal's. Glassy ones have 0.15 to 0.4 of it, and some lie between.", "The hybrid's gaps of these glasses can miss those of real films by about 2 eV either way. Silica's is 9.9 eV against a measured 8.9 (Afanas'ev and Stesmans, 2000)."], "against_photoemission": "In this design's mean, the insulator's conduction edge over the channel's valence edge is 0.40 eV above one group's measured value, and the barrier for holes is 0.80 eV above what follows from that group's gap of the insulator. Without the DFT melt, the insulator's conduction edge over the channel's valence edge is 0.47 eV above one group's measured value, and the barrier for holes is 0.73 eV above what follows from that group's gap of the insulator.", "this_stack": {"electron_barrier_ev": 3.3, "hole_barrier_ev": 3.332, "r2scan_gap_at_one_k_point_ev": 0.05}, "mean_of_all_stacks": {"electron_barrier_ev": 2.633, "hole_barrier_ev": 3.999, "percent_with_a_gap": 80.0}, "partly_crystallised": false, "strongest_bragg_peak_of_the_cations": 0.185, "mean_atom_of_the_channel_faces": {"bonds_to_insulator_anions": 2.25, "bonds_to_insulator_cations": 0.188, "bonds_along_the_face": 0.0, "share_with_under_four_bonds": 0.0}, "largest_force_left_ev_angstrom": 0.072, "without_the_dft_melt": {"electron_barrier_ev": 3.009, "hole_barrier_ev": 3.622}, "share_of_face_bonds_that_outlasted_the_dft_melt": 0.29, "share_of_insulator_bonds_that_outlasted_it": 0.11, "oxygen_oxygen_bonds": 0, "structure_from_learned_potential": {"lattice_angstrom": [[11.361, 0.0, 0.0], [0.0, 11.361, 0.0], [0.0, 0.0, 31.354]], "sites_fractional": [["Ge", 0.0371, 0.0246, 0.4553], ["Ge", 0.2465, 0.2377, 0.4606], ["Ge", 0.9669, 0.4588, 0.4533], ["Ge", 0.2708, 0.7701, 0.4489], ["Ge", 0.486, 0.0071, 0.4496], ["Ge", 0.7609, 0.2509, 0.452], ["Ge", 0.5219, 0.5388, 0.4625], ["Ge", 0.7355, 0.7479, 0.4512], ["Ge", 0.1279, 0.3709, 0.4114], ["Ge", 0.3675, 0.1386, 0.4061], ["Ge", 0.1297, 0.8823, 0.4066], ["Ge", 0.3835, 0.6251, 0.4089], ["Ge", 0.6195, 0.3799, 0.4142], ["Ge", 0.886, 0.1236, 0.4088], ["Ge", 0.6259, 0.8826, 0.4059], ["Ge", 0.8775, 0.624, 0.4113], ["Ge", 0.0057, 0.2504, 0.363], ["Ge", 0.2525, 0.0027, 0.3612], ["Ge", 0.0015, 0.7501, 0.3646], ["Ge", 0.2511, 0.4998, 0.3654], ["Ge", 0.5031, 0.257, 0.364], ["Ge", 0.7562, 0.0047, 0.3631], ["Ge", 0.5007, 0.7525, 0.3621], ["Ge", 0.7478, 0.5012, 0.3653], ["Ge", 0.125, 0.125, 0.317], ["Ge", 0.375, 0.375, 0.317], ["Ge", 0.125, 0.625, 0.317], ["Ge", 0.375, 0.875, 0.317], ["Ge", 0.625, 0.125, 0.317], ["Ge", 0.875, 0.375, 0.317], ["Ge", 0.625, 0.625, 0.317], ["Ge", 0.875, 0.875, 0.317], ["Ge", 0.0, 0.0, 0.2718], ["Ge", 0.25, 0.25, 0.2718], ["Ge", 0.0, 0.5, 0.2718], ["Ge", 0.25, 0.75, 0.2718], ["Ge", 0.5, 0.0, 0.2718], ["Ge", 0.75, 0.25, 0.2718], ["Ge", 0.5, 0.5, 0.2718], ["Ge", 0.75, 0.75, 0.2718], ["Ge", 0.125, 0.375, 0.2265], ["Ge", 0.375, 0.125, 0.2265], ["Ge", 0.125, 0.875, 0.2265], ["Ge", 0.375, 0.625, 0.2265], ["Ge", 0.625, 0.375, 0.2265], ["Ge", 0.875, 0.125, 0.2265], ["Ge", 0.625, 0.875, 0.2265], ["Ge", 0.875, 0.625, 0.2265], ["Ge", 0.0, 0.25, 0.1812], ["Ge", 0.25, 0.0, 0.1812], ["Ge", 0.0, 0.75, 0.1812], ["Ge", 0.25, 0.5, 0.1812], ["Ge", 0.5, 0.25, 0.1812], ["Ge", 0.75, 0.0, 0.1812], ["Ge", 0.5, 0.75, 0.1812], ["Ge", 0.75, 0.5, 0.1812], ["Ge", 0.125, 0.125, 0.1359], ["Ge", 0.375, 0.375, 0.1359], ["Ge", 0.125, 0.625, 0.1359], ["Ge", 0.375, 0.875, 0.1359], ["Ge", 0.625, 0.125, 0.1359], ["Ge", 0.875, 0.375, 0.1359], ["Ge", 0.625, 0.625, 0.1359], ["Ge", 0.875, 0.875, 0.1359], ["Ge", 0.0021, 0.0014, 0.0884], ["Ge", 0.2448, 0.2532, 0.0884], ["Ge", 0.9962, 0.5037, 0.091], ["Ge", 0.2483, 0.7545, 0.0915], ["Ge", 0.5001, 0.0042, 0.0922], ["Ge", 0.7496, 0.254, 0.0885], ["Ge", 0.5006, 0.5054, 0.0879], ["Ge", 0.7523, 0.7474, 0.0875], ["Ge", 0.1189, 0.385, 0.045], ["Ge", 0.3767, 0.1285, 0.0457], ["Ge", 0.1384, 0.8842, 0.0419], ["Ge", 0.381, 0.6444, 0.046], ["Ge", 0.6271, 0.3856, 0.0401], ["Ge", 0.8936, 0.1436, 0.0447], ["Ge", 0.6327, 0.8898, 0.0472], ["Ge", 0.8918, 0.6303, 0.0397], ["Ge", 0.0158, 0.2653, 0.9886], ["Ge", 0.3106, 0.9708, 0.9976], ["Ge", 0.0436, 0.738, 0.9887], ["Ge", 0.2427, 0.5239, 0.0063], ["Ge", 0.5149, 0.2346, 0.9991], ["Ge", 0.7456, 0.0358, 0.0035], ["Ge", 0.4715, 0.8096, 0.0045], ["Ge", 0.7979, 0.4634, 0.996], ["O", 0.7547, 0.8422, 0.4946], ["Al", 0.1786, 0.6297, 0.8753], ["Al", 0.4612, 0.6922, 0.7407], ["O", 0.3944, 0.0479, 0.7694], ["O", 0.5169, 0.3698, 0.7653], ["O", 0.7333, 0.8497, 0.8935], ["Al", 0.4101, 0.0843, 0.6405], ["O", 0.4283, 0.6817, 0.6799], ["O", 0.6415, 0.6367, 0.4723], ["O", 0.2745, 0.3741, 0.8895], ["O", 0.1918, 0.1717, 0.8066], ["O", 0.9231, 0.3406, 0.7614], ["O", 0.3458, 0.3845, 0.7084], ["Al", 0.0087, 0.5031, 0.5514], ["Al", 0.465, 0.8306, 0.6701], ["Al", 0.8255, 0.1953, 0.8465], ["Al", 0.7192, 0.0325, 0.7957], ["Al", 0.7792, 0.2688, 0.7501], ["O", 0.5223, 0.7945, 0.5399], ["Al", 0.2161, 0.7726, 0.5489], ["Al", 0.2469, 0.5474, 0.6008], ["O", 0.8173, 0.5185, 0.7159], ["O", 0.1336, 0.0642, 0.66], ["Al", 0.8041, 0.0231, 0.7114], ["O", 0.6616, 0.9824, 0.5665], ["O", 0.045, 0.4823, 0.4988], ["Al", 0.1737, 0.1465, 0.6126], ["Al", 0.0737, 0.6294, 0.7714], ["O", 0.111, 0.1466, 0.9779], ["Al", 0.7567, 0.6254, 0.767], ["O", 0.0361, 0.7864, 0.7764], ["O", 0.6051, 0.8324, 0.6414], ["O", 0.7427, 0.6024, 0.6513], ["O", 0.5641, 0.0044, 0.9102], ["Al", 0.4415, 0.1077, 0.9111], ["O", 0.3079, 0.0387, 0.9419], ["Al", 0.0838, 0.685, 0.6668], ["O", 0.3907, 0.878, 0.4669], ["O", 0.7321, 0.4887, 0.7994], ["O", 0.9074, 0.927, 0.5854], ["O", 0.06, 0.3751, 0.8339], ["Al", 0.5962, 0.2488, 0.621], ["O", 0.2984, 0.3815, 0.804], ["Al", 0.2806, 0.4447, 0.7547], ["O", 0.99, 0.3948, 0.6789], ["Al", 0.5753, 0.7858, 0.819], ["Al", 0.6655, 0.6982, 0.6196], ["Al", 0.5786, 0.4871, 0.7896], ["O", 0.7707, 0.0425, 0.8494], ["O", 0.3581, 0.4673, 0.6258], ["O", 0.153, 0.6268, 0.9774], ["O", 0.6524, 0.0431, 0.7346], ["Al", 0.463, 0.6495, 0.5539], ["Al", 0.9705, 0.4717, 0.7313], ["O", 0.9323, 0.5682, 0.7854], ["Al", 0.5874, 0.8451, 0.9117], ["Al", 0.869, 0.4793, 0.8284], ["Al", 0.3541, 0.6238, 0.8138], ["O", 0.3289, 0.1693, 0.6777], ["Al", 0.9363, 0.5803, 0.9134], ["O", 0.0603, 0.0061, 0.8979], ["O", 0.5387, 0.744, 0.873], ["O", 0.829, 0.4874, 0.9393], ["O", 0.0033, 0.9516, 0.5015], ["Al", 0.4139, 0.1736, 0.5433], ["O", 0.561, 0.4877, 0.6818], ["O", 0.6205, 0.1241, 0.9892], ["O", 0.157, 0.1949, 0.8853], ["O", 0.5941, 0.9349, 0.804], ["Al", 0.9154, 0.8465, 0.7491], ["O", 0.9402, 0.6324, 0.5588], ["Al", 0.3293, 0.3274, 0.6569], ["O", 0.7386, 0.197, 0.7971], ["Al", 0.1573, 0.0937, 0.929], ["O", 0.3319, 0.1408, 0.5924], ["Al", 0.9246, 0.7599, 0.5878], ["Al", 0.6585, 0.9729, 0.6251], ["O", 0.1729, 0.659, 0.8165], ["O", 0.1445, 0.7765, 0.8842], ["O", 0.2877, 0.9065, 0.5496], ["O", 0.9532, 0.7161, 0.9392], ["O", 0.4935, 0.5458, 0.8301], ["Al", 0.6807, 0.1295, 0.5449], ["O", 0.9402, 0.1986, 0.6404], ["O", 0.4952, 0.8464, 0.7244], ["O", 0.701, 0.1604, 0.4919], ["O", 0.0787, 0.5269, 0.8976], ["O", 0.2208, 0.7169, 0.4969], ["Al", 0.6797, 0.8411, 0.542], ["O", 0.9484, 0.4009, 0.5915], ["O", 0.8598, 0.6065, 0.8662], ["O", 0.8443, 0.3119, 0.9834], ["Al", 0.4802, 0.5976, 0.8828], ["O", 0.0838, 0.8102, 0.5725], ["O", 0.8005, 0.1677, 0.5792], ["Al", 0.0531, 0.2693, 0.7913], ["O", 0.3468, 0.5873, 0.7581], ["O", 0.3957, 0.1687, 0.8645], ["Al", 0.9769, 0.243, 0.6943], ["Al", 0.8493, 0.3245, 0.9204], ["Al", 0.0944, 0.8159, 0.8293], ["O", 0.4653, 0.5421, 0.5146], ["O", 0.9437, 0.7205, 0.6434], ["O", 0.8424, 0.3562, 0.8632], ["O", 0.4974, 0.4903, 0.9201], ["O", 0.5973, 0.6177, 0.7544], ["O", 0.1809, 0.2964, 0.6339], ["Al", 0.074, 0.4171, 0.6287], ["O", 0.5311, 0.7719, 0.9554], ["Al", 0.0385, 0.9529, 0.5549], ["O", 0.1855, 0.0027, 0.7353], ["Al", 0.0916, 0.087, 0.8482], ["Al", 0.2521, 0.0336, 0.7852], ["O", 0.3873, 0.9384, 0.6462], ["O", 0.7257, 0.7336, 0.8119], ["Al", 0.296, 0.2697, 0.8423], ["O", 0.7914, 0.9833, 0.9549], ["Al", 0.4164, 0.9028, 0.5236], ["O", 0.7184, 0.3478, 0.629], ["Al", 0.1079, 0.9332, 0.692], ["O", 0.5388, 0.6193, 0.6024], ["O", 0.9559, 0.9296, 0.7034], ["O", 0.1264, 0.4854, 0.7515], ["Al", 0.7364, 0.0272, 0.9039], ["Al", 0.0276, 0.8539, 0.91], ["O", 0.0627, 0.0889, 0.5801], ["O", 0.1452, 0.5599, 0.6437], ["Al", 0.3871, 0.3884, 0.9282], ["O", 0.5579, 0.2195, 0.5648], ["O", 0.3126, 0.4183, 0.9758], ["O", 0.1009, 0.2279, 0.7294], ["O", 0.3291, 0.6225, 0.8718], ["O", 0.4366, 0.7519, 0.796], ["O", 0.0781, 0.8756, 0.9641], ["O", 0.7873, 0.013, 0.652], ["Al", 0.5168, 0.3572, 0.711], ["O", 0.1412, 0.1293, 0.4754], ["O", 0.1623, 0.9567, 0.8228], ["Al", 0.8989, 0.0645, 0.6123], ["O", 0.0098, 0.6297, 0.7124], ["O", 0.3138, 0.6668, 0.5745], ["O", 0.1462, 0.4644, 0.5743], ["O", 0.4726, 0.046, 0.5113], ["O", 0.6832, 0.3267, 0.7113], ["O", 0.458, 0.2443, 0.9447], ["O", 0.486, 0.2957, 0.6543], ["O", 0.7887, 0.1856, 0.9058], ["O", 0.8591, 0.1666, 0.7174], ["O", 0.834, 0.9641, 0.7671], ["Al", 0.8515, 0.2939, 0.6079], ["Al", 0.5206, 0.975, 0.7551], ["Al", 0.8148, 0.7597, 0.8575], ["O", 0.1686, 0.8029, 0.6774], ["Al", 0.1128, 0.3628, 0.8874], ["Al", 0.859, 0.6546, 0.6862], ["O", 0.5675, 0.096, 0.635], ["O", 0.3331, 0.2558, 0.5068], ["O", 0.8558, 0.3601, 0.4743], ["O", 0.8117, 0.741, 0.7304], ["Al", 0.4653, 0.5595, 0.649], ["O", 0.7528, 0.7579, 0.5803], ["Al", 0.7126, 0.4556, 0.6774], ["O", 0.0087, 0.323, 0.9319], ["O", 0.9705, 0.16, 0.8241], ["O", 0.9518, 0.8321, 0.8571], ["Al", 0.2036, 0.1326, 0.7059]]}, "structure_after_r2scan_melt": {"lattice_angstrom": [[11.361, 0.0, 0.0], [0.0, 11.361, 0.0], [0.0, 0.0, 31.354]], "sites_fractional": [["Ge", 0.0414, 0.0114, 0.4572], ["Ge", 0.2576, 0.2164, 0.4625], ["Ge", 0.955, 0.4683, 0.4505], ["Ge", 0.2604, 0.7538, 0.4468], ["Ge", 0.4587, 0.9628, 0.4557], ["Ge", 0.7525, 0.2476, 0.4569], ["Ge", 0.5241, 0.5683, 0.4747], ["Ge", 0.7433, 0.7583, 0.4568], ["Ge", 0.1328, 0.3669, 0.4164], ["Ge", 0.3767, 0.1174, 0.4082], ["Ge", 0.1282, 0.8777, 0.404], ["Ge", 0.392, 0.6186, 0.4094], ["Ge", 0.6094, 0.3763, 0.414], ["Ge", 0.886, 0.1208, 0.4133], ["Ge", 0.6157, 0.8728, 0.4106], ["Ge", 0.8694, 0.6302, 0.4065], ["Ge", 0.002, 0.2502, 0.3652], ["Ge", 0.2519, 0.0025, 0.3608], ["Ge", 0.0007, 0.752, 0.3617], ["Ge", 0.2505, 0.4961, 0.3667], ["Ge", 0.5007, 0.2498, 0.364], ["Ge", 0.7511, 0.0046, 0.3655], ["Ge", 0.5022, 0.7484, 0.3617], ["Ge", 0.7383, 0.4956, 0.3648], ["Ge", 0.125, 0.125, 0.317], ["Ge", 0.375, 0.375, 0.317], ["Ge", 0.125, 0.625, 0.317], ["Ge", 0.375, 0.875, 0.317], ["Ge", 0.625, 0.125, 0.317], ["Ge", 0.875, 0.375, 0.317], ["Ge", 0.625, 0.625, 0.317], ["Ge", 0.875, 0.875, 0.317], ["Ge", 0.0, 0.0, 0.2718], ["Ge", 0.25, 0.25, 0.2718], ["Ge", 0.0, 0.5, 0.2718], ["Ge", 0.25, 0.75, 0.2718], ["Ge", 0.5, 0.0, 0.2718], ["Ge", 0.75, 0.25, 0.2718], ["Ge", 0.5, 0.5, 0.2718], ["Ge", 0.75, 0.75, 0.2718], ["Ge", 0.125, 0.375, 0.2265], ["Ge", 0.375, 0.125, 0.2265], ["Ge", 0.125, 0.875, 0.2265], ["Ge", 0.375, 0.625, 0.2265], ["Ge", 0.625, 0.375, 0.2265], ["Ge", 0.875, 0.125, 0.2265], ["Ge", 0.625, 0.875, 0.2265], ["Ge", 0.875, 0.625, 0.2265], ["Ge", 0.0, 0.25, 0.1812], ["Ge", 0.25, 0.0, 0.1812], ["Ge", 0.0, 0.75, 0.1812], ["Ge", 0.25, 0.5, 0.1812], ["Ge", 0.5, 0.25, 0.1812], ["Ge", 0.75, 0.0, 0.1812], ["Ge", 0.5, 0.75, 0.1812], ["Ge", 0.75, 0.5, 0.1812], ["Ge", 0.125, 0.125, 0.1359], ["Ge", 0.375, 0.375, 0.1359], ["Ge", 0.125, 0.625, 0.1359], ["Ge", 0.375, 0.875, 0.1359], ["Ge", 0.625, 0.125, 0.1359], ["Ge", 0.875, 0.375, 0.1359], ["Ge", 0.625, 0.625, 0.1359], ["Ge", 0.875, 0.875, 0.1359], ["Ge", 0.9998, 0.994, 0.0878], ["Ge", 0.251, 0.2506, 0.0884], ["Ge", 0.0053, 0.5003, 0.0905], ["Ge", 0.2547, 0.7451, 0.0881], ["Ge", 0.5048, 0.9955, 0.091], ["Ge", 0.7546, 0.2448, 0.092], ["Ge", 0.4972, 0.5031, 0.0896], ["Ge", 0.7489, 0.7506, 0.0883], ["Ge", 0.1168, 0.3663, 0.0436], ["Ge", 0.3865, 0.1256, 0.0455], ["Ge", 0.125, 0.8709, 0.039], ["Ge", 0.4005, 0.6481, 0.0401], ["Ge", 0.635, 0.3747, 0.0474], ["Ge", 0.8759, 0.129, 0.0445], ["Ge", 0.5992, 0.8569, 0.0435], ["Ge", 0.8846, 0.6262, 0.0431], ["Ge", 0.9917, 0.2477, 0.9863], ["Ge", 0.2412, 0.0214, 0.0024], ["Ge", 0.0141, 0.7315, 0.9908], ["Ge", 0.2343, 0.5233, 0.0033], ["Ge", 0.5267, 0.2423, 0.9983], ["Ge", 0.723, 0.0107, 0.0075], ["Ge", 0.4968, 0.8723, 0.9542], ["Ge", 0.7882, 0.4631, 0.0059], ["O", 0.9289, 0.91, 0.5798], ["Al", 0.1605, 0.1567, 0.9372], ["Al", 0.3749, 0.6872, 0.7686], ["O", 0.1741, 0.8919, 0.863], ["O", 0.5252, 0.1195, 0.7803], ["O", 0.8018, 0.9527, 0.9654], ["Al", 0.4981, 0.1809, 0.7261], ["O", 0.6892, 0.9511, 0.5697], ["O", 0.7522, 0.7769, 0.6154], ["O", 0.3914, 0.4566, 0.873], ["O", 0.3527, 0.0711, 0.8699], ["O", 0.1038, 0.1175, 0.7177], ["O", 0.6507, 0.9209, 0.7446], ["Al", 0.0856, 0.6292, 0.5209], ["Al", 0.5121, 0.9664, 0.7661], ["Al", 0.5266, 0.8569, 0.8669], ["Al", 0.6661, 0.6411, 0.7361], ["Al", 0.7141, 0.6449, 0.8343], ["O", 0.6875, 0.6179, 0.4801], ["Al", 0.7198, 0.6151, 0.5941], ["Al", 0.3676, 0.9664, 0.555], ["O", 0.9942, 0.47, 0.7734], ["O", 0.0662, 0.0128, 0.6373], ["Al", 0.2046, 0.2369, 0.7073], ["O", 0.702, 0.1419, 0.4959], ["O", 0.534, 0.4422, 0.5069], ["Al", 0.8057, 0.8324, 0.5576], ["Al", 0.8399, 0.7082, 0.6608], ["O", 0.8433, 0.5447, 0.8352], ["Al", 0.8797, 0.987, 0.8294], ["O", 0.3956, 0.1043, 0.5854], ["O", 0.706, 0.7064, 0.7843], ["O", 0.9092, 0.4287, 0.6892], ["O", 0.9792, 0.7579, 0.9375], ["Al", 0.6332, 0.0936, 0.9134], ["O", 0.9978, 0.1044, 0.9509], ["Al", 0.2576, 0.8966, 0.76], ["O", 0.3409, 0.8704, 0.4715], ["O", 0.772, 0.7365, 0.7114], ["O", 0.2879, 0.3487, 0.5834], ["O", 0.3846, 0.613, 0.8181], ["Al", 0.9378, 0.9444, 0.6359], ["O", 0.1147, 0.6085, 0.9755], ["Al", 0.4732, 0.1154, 0.8335], ["O", 0.0737, 0.6226, 0.7135], ["Al", 0.413, 0.5918, 0.6911], ["Al", 0.5829, 0.4458, 0.5597], ["Al", 0.3752, 0.3227, 0.7774], ["O", 0.5941, 0.9454, 0.9088], ["O", 0.4982, 0.9894, 0.5126], ["O", 0.7764, 0.6966, 0.8894], ["O", 0.0134, 0.0362, 0.8035], ["Al", 0.6826, 0.9181, 0.624], ["Al", 0.7585, 0.1839, 0.7708], ["O", 0.1208, 0.3713, 0.716], ["Al", 0.6639, 0.6578, 0.9259], ["Al", 0.8606, 0.4387, 0.875], ["Al", 0.2773, 0.2234, 0.8661], ["O", 0.4396, 0.4685, 0.6609], ["Al", 0.9898, 0.573, 0.8169], ["O", 0.1348, 0.1462, 0.8727], ["O", 0.5139, 0.6371, 0.7348], ["O", 0.3, 0.2445, 0.9228], ["O", 0.0089, 0.9278, 0.5015], ["Al", 0.4441, 0.887, 0.6878], ["O", 0.7222, 0.3067, 0.8024], ["O", 0.6145, 0.1272, 0.9714], ["O", 0.0766, 0.2978, 0.9379], ["O", 0.5033, 0.9455, 0.823], ["Al", 0.7749, 0.8346, 0.7607], ["O", 0.2183, 0.9396, 0.555], ["Al", 0.4474, 0.6824, 0.5617], ["O", 0.8454, 0.853, 0.8098], ["Al", 0.292, 0.9467, 0.8951], ["O", 0.1698, 0.7542, 0.6366], ["Al", 0.3846, 0.2521, 0.5617], ["Al", 0.1662, 0.5198, 0.7529], ["O", 0.1885, 0.3635, 0.8607], ["O", 0.1454, 0.5872, 0.8085], ["O", 0.675, 0.1564, 0.7234], ["O", 0.7173, 0.5248, 0.959], ["O", 0.2681, 0.4283, 0.7853], ["Al", 0.3199, 0.7835, 0.623], ["O", 0.1304, 0.5379, 0.5614], ["O", 0.4019, 0.842, 0.903], ["O", 0.9542, 0.8189, 0.6699], ["O", 0.5678, 0.548, 0.9049], ["O", 0.4206, 0.8317, 0.5795], ["Al", 0.721, 0.0159, 0.7044], ["O", 0.7926, 0.9962, 0.6521], ["O", 0.2119, 0.6261, 0.8812], ["O", 0.2623, 0.4771, 0.9486], ["Al", 0.267, 0.502, 0.8378], ["O", 0.6666, 0.3561, 0.6539], ["O", 0.4122, 0.7383, 0.6664], ["Al", 0.1478, 0.0254, 0.8311], ["O", 0.169, 0.887, 0.7117], ["O", 0.5868, 0.1736, 0.8694], ["Al", 0.2481, 0.4875, 0.5955], ["Al", 0.4962, 0.5698, 0.8543], ["Al", 0.0522, 0.3174, 0.8817], ["O", 0.3501, 0.2205, 0.5071], ["O", 0.3353, 0.2335, 0.7353], ["O", 0.9119, 0.2966, 0.8595], ["O", 0.1692, 0.1608, 0.9965], ["O", 0.6122, 0.5177, 0.82], ["O", 0.1576, 0.5141, 0.6392], ["Al", 0.802, 0.5476, 0.5167], ["O", 0.2958, 0.6006, 0.7294], ["Al", 0.0716, 0.8988, 0.5518], ["O", 0.2458, 0.0226, 0.7898], ["Al", 0.7502, 0.2298, 0.8566], ["Al", 0.3832, 0.1004, 0.6432], ["O", 0.328, 0.9443, 0.6502], ["O", 0.5784, 0.7162, 0.8572], ["Al", 0.1643, 0.7323, 0.8403], ["O", 0.8631, 0.3461, 0.9798], ["Al", 0.6587, 0.0058, 0.5185], ["O", 0.7435, 0.5826, 0.6495], ["Al", 0.0338, 0.5164, 0.6725], ["O", 0.4568, 0.6761, 0.5065], ["O", 0.4081, 0.839, 0.7471], ["O", 0.0071, 0.7105, 0.8478], ["Al", 0.6284, 0.4241, 0.927], ["Al", 0.132, 0.5518, 0.9199], ["O", 0.7388, 0.473, 0.5605], ["O", 0.1756, 0.6609, 0.4785], ["Al", 0.3656, 0.3856, 0.9221], ["O", 0.517, 0.3261, 0.5847], ["O", 0.7798, 0.1304, 0.9043], ["O", 0.3812, 0.2471, 0.826], ["O", 0.729, 0.3685, 0.8913], ["O", 0.4472, 0.0274, 0.7163], ["O", 0.5861, 0.7456, 0.9589], ["O", 0.859, 0.9926, 0.7352], ["Al", 0.5189, 0.3464, 0.644], ["O", 0.1386, 0.1197, 0.4764], ["O", 0.2432, 0.7757, 0.7925], ["Al", 0.0948, 0.7635, 0.6871], ["O", 0.2484, 0.1546, 0.6616], ["O", 0.567, 0.5987, 0.5812], ["O", 0.8066, 0.6764, 0.5498], ["O", 0.7486, 0.8695, 0.5015], ["O", 0.5154, 0.3441, 0.7547], ["O", 0.5054, 0.3482, 0.9506], ["O", 0.4802, 0.2072, 0.6659], ["O", 0.2337, 0.0064, 0.9434], ["O", 0.9619, 0.6176, 0.6357], ["O", 0.7841, 0.104, 0.8194], ["Al", 0.0908, 0.6455, 0.6043], ["Al", 0.9128, 0.7769, 0.8869], ["Al", 0.8825, 0.0306, 0.9266], ["O", 0.0665, 0.7442, 0.5575], ["Al", 0.9696, 0.3613, 0.7364], ["Al", 0.1717, 0.019, 0.675], ["O", 0.3288, 0.6303, 0.5916], ["O", 0.5791, 0.9302, 0.6623], ["O", 0.8319, 0.3892, 0.4768], ["O", 0.7057, 0.4899, 0.7328], ["Al", 0.6352, 0.4156, 0.7774], ["O", 0.9559, 0.5569, 0.4996], ["Al", 0.7543, 0.4501, 0.6795], ["O", 0.9078, 0.2238, 0.751], ["O", 0.0049, 0.4835, 0.8946], ["O", 0.9118, 0.935, 0.8826], ["Al", 0.9825, 0.0803, 0.7484]]}, "structure_after_r2scan": {"lattice_angstrom": [[11.361, 0.0, 0.0], [0.0, 11.361, 0.0], [0.0, 0.0, 31.354]], "sites_fractional": [["Ge", 0.0364, 0.0111, 0.4571], ["Ge", 0.2491, 0.2208, 0.4642], ["Ge", 0.953, 0.472, 0.4514], ["Ge", 0.2569, 0.7546, 0.4471], ["Ge", 0.4508, 0.9673, 0.456], ["Ge", 0.7481, 0.2497, 0.4572], ["Ge", 0.5189, 0.5727, 0.476], ["Ge", 0.7378, 0.761, 0.4561], ["Ge", 0.129, 0.3674, 0.4185], ["Ge", 0.3713, 0.1252, 0.4096], ["Ge", 0.1261, 0.8761, 0.4038], ["Ge", 0.3902, 0.6193, 0.4099], ["Ge", 0.6126, 0.3773, 0.4125], ["Ge", 0.8826, 0.1226, 0.4128], ["Ge", 0.6091, 0.875, 0.4102], ["Ge", 0.8695, 0.6319, 0.407], ["Ge", 0.0034, 0.2504, 0.3659], ["Ge", 0.2515, 0.0022, 0.3616], ["Ge", 0.9992, 0.7504, 0.3617], ["Ge", 0.2494, 0.4953, 0.3672], ["Ge", 0.5009, 0.25, 0.3641], ["Ge", 0.7489, 0.0014, 0.3663], ["Ge", 0.4996, 0.7478, 0.3618], ["Ge", 0.7413, 0.4973, 0.3643], ["Ge", 0.125, 0.125, 0.317], ["Ge", 0.375, 0.375, 0.317], ["Ge", 0.125, 0.625, 0.317], ["Ge", 0.375, 0.875, 0.317], ["Ge", 0.625, 0.125, 0.317], ["Ge", 0.875, 0.375, 0.317], ["Ge", 0.625, 0.625, 0.317], ["Ge", 0.875, 0.875, 0.317], ["Ge", 0.0, 0.0, 0.2718], ["Ge", 0.25, 0.25, 0.2718], ["Ge", 0.0, 0.5, 0.2718], ["Ge", 0.25, 0.75, 0.2718], ["Ge", 0.5, 0.0, 0.2718], ["Ge", 0.75, 0.25, 0.2718], ["Ge", 0.5, 0.5, 0.2718], ["Ge", 0.75, 0.75, 0.2718], ["Ge", 0.125, 0.375, 0.2265], ["Ge", 0.375, 0.125, 0.2265], ["Ge", 0.125, 0.875, 0.2265], ["Ge", 0.375, 0.625, 0.2265], ["Ge", 0.625, 0.375, 0.2265], ["Ge", 0.875, 0.125, 0.2265], ["Ge", 0.625, 0.875, 0.2265], ["Ge", 0.875, 0.625, 0.2265], ["Ge", 0.0, 0.25, 0.1812], ["Ge", 0.25, 0.0, 0.1812], ["Ge", 0.0, 0.75, 0.1812], ["Ge", 0.25, 0.5, 0.1812], ["Ge", 0.5, 0.25, 0.1812], ["Ge", 0.75, 0.0, 0.1812], ["Ge", 0.5, 0.75, 0.1812], ["Ge", 0.75, 0.5, 0.1812], ["Ge", 0.125, 0.125, 0.1359], ["Ge", 0.375, 0.375, 0.1359], ["Ge", 0.125, 0.625, 0.1359], ["Ge", 0.375, 0.875, 0.1359], ["Ge", 0.625, 0.125, 0.1359], ["Ge", 0.875, 0.375, 0.1359], ["Ge", 0.625, 0.625, 0.1359], ["Ge", 0.875, 0.875, 0.1359], ["Ge", 0.9967, 0.9994, 0.0881], ["Ge", 0.2488, 0.2533, 0.0882], ["Ge", 0.0042, 0.4989, 0.09], ["Ge", 0.2526, 0.7471, 0.0879], ["Ge", 0.5037, 0.998, 0.0905], ["Ge", 0.7526, 0.2479, 0.0919], ["Ge", 0.4931, 0.5065, 0.088], ["Ge", 0.7457, 0.7537, 0.0882], ["Ge", 0.115, 0.3681, 0.0407], ["Ge", 0.3835, 0.1274, 0.0441], ["Ge", 0.1215, 0.8705, 0.0408], ["Ge", 0.4004, 0.6572, 0.0376], ["Ge", 0.6309, 0.3758, 0.0476], ["Ge", 0.874, 0.1317, 0.0431], ["Ge", 0.5887, 0.8478, 0.0421], ["Ge", 0.8804, 0.6272, 0.0445], ["Ge", 0.9864, 0.2506, 0.9872], ["Ge", 0.2353, 0.0229, 0.0022], ["Ge", 0.0086, 0.7315, 0.9911], ["Ge", 0.2319, 0.527, 0.0045], ["Ge", 0.5254, 0.2432, 0.9978], ["Ge", 0.7211, 0.0046, 0.0086], ["Ge", 0.4891, 0.8763, 0.9546], ["Ge", 0.7852, 0.469, 0.0044], ["O", 0.9208, 0.9132, 0.58], ["Al", 0.1536, 0.1581, 0.9373], ["Al", 0.3659, 0.6901, 0.7692], ["O", 0.167, 0.8936, 0.8633], ["O", 0.5142, 0.1234, 0.7802], ["O", 0.7934, 0.9532, 0.9636], ["Al", 0.4897, 0.1873, 0.7259], ["O", 0.6828, 0.9546, 0.5687], ["O", 0.7442, 0.7811, 0.6156], ["O", 0.3833, 0.4565, 0.8737], ["O", 0.3423, 0.0705, 0.8692], ["O", 0.0934, 0.1171, 0.7188], ["O", 0.6391, 0.9225, 0.7441], ["Al", 0.0824, 0.6307, 0.5219], ["Al", 0.5027, 0.971, 0.766], ["Al", 0.5167, 0.8589, 0.8668], ["Al", 0.6556, 0.6423, 0.7365], ["Al", 0.7047, 0.6466, 0.8344], ["O", 0.6837, 0.6167, 0.4788], ["Al", 0.713, 0.6182, 0.5951], ["Al", 0.3606, 0.9716, 0.5572], ["O", 0.9907, 0.4728, 0.775], ["O", 0.0606, 0.0111, 0.6368], ["Al", 0.1946, 0.2377, 0.7083], ["O", 0.6984, 0.1418, 0.4947], ["O", 0.5262, 0.4461, 0.5071], ["Al", 0.7986, 0.8363, 0.5576], ["Al", 0.8339, 0.7118, 0.6613], ["O", 0.8344, 0.5449, 0.8346], ["Al", 0.8713, 0.9871, 0.8289], ["O", 0.3911, 0.1068, 0.5867], ["O", 0.696, 0.7081, 0.7839], ["O", 0.9016, 0.4294, 0.6905], ["O", 0.9696, 0.7615, 0.939], ["Al", 0.6291, 0.0937, 0.9142], ["O", 0.9932, 0.1062, 0.9508], ["Al", 0.2488, 0.9016, 0.7608], ["O", 0.3302, 0.8776, 0.4716], ["O", 0.7621, 0.7393, 0.7113], ["O", 0.279, 0.3503, 0.5856], ["O", 0.3757, 0.6143, 0.8186], ["Al", 0.928, 0.947, 0.6365], ["O", 0.1098, 0.6105, 0.975], ["Al", 0.466, 0.1155, 0.834], ["O", 0.0645, 0.6256, 0.7137], ["Al", 0.404, 0.5966, 0.6918], ["Al", 0.5787, 0.4482, 0.5596], ["Al", 0.3659, 0.3249, 0.7781], ["O", 0.5833, 0.9474, 0.9086], ["O", 0.4937, 0.9933, 0.5117], ["O", 0.7713, 0.7002, 0.8889], ["O", 0.003, 0.0381, 0.8039], ["Al", 0.6739, 0.9218, 0.6234], ["Al", 0.7481, 0.1849, 0.7698], ["O", 0.1115, 0.3739, 0.7157], ["Al", 0.6574, 0.6614, 0.9251], ["Al", 0.8535, 0.4374, 0.8744], ["Al", 0.2701, 0.2235, 0.8658], ["O", 0.4295, 0.4748, 0.6604], ["Al", 0.9811, 0.5773, 0.8176], ["O", 0.1266, 0.1491, 0.873], ["O", 0.5022, 0.6394, 0.7345], ["O", 0.2946, 0.2445, 0.9217], ["O", 0.0026, 0.9275, 0.5012], ["Al", 0.4368, 0.8904, 0.6879], ["O", 0.7109, 0.3058, 0.8026], ["O", 0.6105, 0.1298, 0.9709], ["O", 0.0704, 0.2992, 0.9387], ["O", 0.4953, 0.9471, 0.8231], ["Al", 0.7656, 0.8389, 0.76], ["O", 0.2111, 0.9473, 0.5548], ["Al", 0.4396, 0.6865, 0.5625], ["O", 0.8365, 0.8551, 0.808], ["Al", 0.2842, 0.9467, 0.8956], ["O", 0.1608, 0.7564, 0.6376], ["Al", 0.3761, 0.2559, 0.5635], ["Al", 0.1571, 0.5229, 0.7536], ["O", 0.1803, 0.3675, 0.8613], ["O", 0.1361, 0.5916, 0.8083], ["O", 0.665, 0.1574, 0.7223], ["O", 0.7125, 0.5293, 0.9578], ["O", 0.2591, 0.4299, 0.7854], ["Al", 0.31, 0.7853, 0.6238], ["O", 0.1228, 0.538, 0.5627], ["O", 0.3934, 0.8394, 0.9031], ["O", 0.946, 0.8223, 0.6707], ["O", 0.559, 0.5523, 0.9059], ["O", 0.4119, 0.8349, 0.5802], ["Al", 0.7099, 0.0163, 0.7035], ["O", 0.7848, 0.9987, 0.6519], ["O", 0.2036, 0.6261, 0.8811], ["O", 0.2564, 0.4769, 0.9492], ["Al", 0.2562, 0.504, 0.8379], ["O", 0.6609, 0.36, 0.6535], ["O", 0.4031, 0.7419, 0.6667], ["Al", 0.1379, 0.0268, 0.8321], ["O", 0.1613, 0.8892, 0.713], ["O", 0.581, 0.1714, 0.8692], ["Al", 0.2418, 0.4896, 0.5971], ["Al", 0.4864, 0.5706, 0.8548], ["Al", 0.046, 0.3179, 0.8824], ["O", 0.3393, 0.2285, 0.509], ["O", 0.3259, 0.2365, 0.7358], ["O", 0.9074, 0.2974, 0.8588], ["O", 0.1653, 0.1627, 0.9961], ["O", 0.6037, 0.52, 0.8211], ["O", 0.1488, 0.5192, 0.6403], ["Al", 0.7967, 0.5489, 0.5175], ["O", 0.2856, 0.6037, 0.7302], ["Al", 0.0654, 0.9018, 0.5527], ["O", 0.2355, 0.0272, 0.79], ["Al", 0.7434, 0.2285, 0.856], ["Al", 0.376, 0.104, 0.6455], ["O", 0.3201, 0.9475, 0.6504], ["O", 0.5689, 0.7182, 0.8578], ["Al", 0.1577, 0.7352, 0.8407], ["O", 0.863, 0.3552, 0.9776], ["Al", 0.653, 0.0065, 0.5172], ["O", 0.7374, 0.5847, 0.6499], ["Al", 0.0263, 0.5176, 0.6734], ["O", 0.4538, 0.6834, 0.507], ["O", 0.3982, 0.8462, 0.7469], ["O", 0.9984, 0.7162, 0.8476], ["Al", 0.6227, 0.4277, 0.9268], ["Al", 0.1277, 0.5485, 0.9201], ["O", 0.7322, 0.4752, 0.5608], ["O", 0.1718, 0.6645, 0.4795], ["Al", 0.3587, 0.3845, 0.9227], ["O", 0.5081, 0.3313, 0.5849], ["O", 0.7758, 0.1321, 0.904], ["O", 0.3747, 0.249, 0.8267], ["O", 0.7203, 0.3682, 0.8907], ["O", 0.4378, 0.0332, 0.7147], ["O", 0.5852, 0.7542, 0.9584], ["O", 0.8472, 0.9946, 0.7355], ["Al", 0.5128, 0.3519, 0.6447], ["O", 0.1307, 0.1239, 0.4762], ["O", 0.2357, 0.7786, 0.7931], ["Al", 0.0866, 0.7669, 0.6881], ["O", 0.239, 0.1567, 0.6627], ["O", 0.5608, 0.6005, 0.5804], ["O", 0.7976, 0.6809, 0.5498], ["O", 0.7424, 0.8699, 0.5003], ["O", 0.507, 0.3469, 0.7555], ["O", 0.5006, 0.3497, 0.9511], ["O", 0.4716, 0.2137, 0.6663], ["O", 0.2276, 0.0085, 0.9436], ["O", 0.9527, 0.6209, 0.6364], ["O", 0.7756, 0.1043, 0.8183], ["Al", 0.0829, 0.6472, 0.6054], ["Al", 0.9076, 0.7798, 0.8875], ["Al", 0.8771, 0.0335, 0.9266], ["O", 0.0595, 0.7447, 0.5585], ["Al", 0.9617, 0.3637, 0.738], ["Al", 0.1633, 0.0212, 0.6757], ["O", 0.3189, 0.6331, 0.5916], ["O", 0.5708, 0.9347, 0.6619], ["O", 0.83, 0.3888, 0.477], ["O", 0.6989, 0.4913, 0.7344], ["Al", 0.6265, 0.4177, 0.7794], ["O", 0.95, 0.5626, 0.5001], ["Al", 0.7473, 0.453, 0.6804], ["O", 0.8976, 0.2266, 0.7514], ["O", 0.9977, 0.4831, 0.8946], ["O", 0.9039, 0.9389, 0.8825], ["Al", 0.9698, 0.0841, 0.7498]]}, "definitions": "The barrier for holes is the channel's valence edge less the insulator's, and that for electrons is the insulator's conduction edge less the channel's. By our own rule, the glass's valence edge passes over one filled level for every 20 anions, which in oxides usually puts it 0.2 to 0.7 eV under the highest, and with nitrogen can put it further. Its conduction edge passes over up to as many empty levels that are spread over fewer than ten atoms.", "run_times": ["r²SCAN and HSE06 on the channel's crystal in our DFT code (8 atoms): 44 s on 16 vCPUs (Intel Xeon).", "melt, quench and vibrations of the glass with PET-MAD, 6 runs (125 atoms): 1,840 to 2,189 s each on 4 vCPUs (Intel Xeon).", "r²SCAN relaxation of the glass in our DFT code, 6 runs (125 atoms): 111 to 282 s each on 16 vCPUs (AMD EPYC, Intel Xeon).", "levels of the glass in our DFT code, once with HSE06 and twice with dielectric-dependent PBE0, 6 runs (125 atoms): 141 to 354 s each on 16 vCPUs (AMD EPYC, Intel Xeon).", "melt and quench of the insulator on the channel with PET-MAD, 10 runs (254 atoms): 666 to 2,299 s each on 16 vCPUs (AMD EPYC, Intel Xeon).", "r²SCAN dynamics of the stack in our DFT code, 390 runs (254 atoms): 578 to 5,169 s each on 16 vCPUs (AMD EPYC, Intel Xeon).", "r²SCAN relaxation of the stack in our DFT code, 20 runs (254 atoms): 151 to 1,017 s each on 16 vCPUs (AMD EPYC, Intel Xeon)."]}